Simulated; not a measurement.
{"formula": "Sc2NiP2", "space_group": "P6_3/mmc", "property": "Bader charges", "method": {"name": "r²SCAN, with Bader's analysis of the density", "program": "our DFT code", "known_error": "In our tests on over 100 crystals, our DFT code's and VASP's mean charges of an element differed by 0.01 e in the median, and by about 0.3 e at most, in perchlorates, where our DFT code's match a calculation with all the electrons."}, "notes": ["Sites are numbered by element in the order of the structure's list, and are given only where an element's atoms differ by 0.05 e or more.", "A Bader charge is not an oxidation state: in a salt it's usually smaller, and in an alloy it also counts how the atoms share the space.", "Our own script averages the atoms' charges, and gives any maximum of the density on a bond between two like atoms of a non-metal or metalloid to those atoms.", "Electrons between the atoms, as in an electride, count as an atom's unless the density has a maximum there."], "values": {"mean_charges_e": {"Sc": 1.68, "Ni": -0.38, "P": -1.49}, "charges_of_unlike_sites_e": {"P1": -1.76, "P2": -1.22}, "mean_basin_volumes_Å3": {"Sc": 10.5, "Ni": 13.4, "P": 23.5}}, "structure": {"cell": {"a": 3.794, "c": 13.083}, "sites": [["Sc", "4f", "1/3", "2/3", 0.6141], ["Ni", "2b", 0, 0, 0.25], ["P", "2a", 0, 0, 0], ["P", "2c", "1/3", "2/3", 0.25]], "relaxed_in": "r²SCAN", "starting_structure": "a calculated one from the Alexandria database"}, "ground_state": {"method": "r²SCAN", "program": "our DFT code", "energy_above_hull_meV_per_atom": 19, "magnetic_order": "none"}, "run_times": {"this_property": ["Our DFT code, r²SCAN single point with Bader charges (10 atoms, 676 k-points): 22 s on 4 vCPUs (AMD EPYC)."]}}